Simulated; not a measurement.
{"formula": "Y3Al5O12", "space_group": "Ia-3d", "property": "a dopant's or impurity's charge states, levels and formation energy", "of": {"defect": "Co on Al's site", "site": ["Al", "16a", 0, 0, 0]}, "series": ["Guests on Al's site in Y3Al5O12 (Ia-3d)", "Co on Al's site in different crystals"], "results": {"r²SCAN": {"method": {"name": "r²SCAN supercell at one k-point, searched from several starting structures in PBEsol, corrected for its size, and set against HSE06's band edges, with the energies of the states that are stable or nearly so from a larger supercell of 160 atoms", "program": "VASP 6.6.1 for the supercells and the alignment of the band edges, and our DFT code for the host's permittivities, gap in HSE06 and competing phases, with our own scripts for the search, the relaxations and the size correction", "known_error": "As it's run here, against 45 measured levels of 3d metals on a site (19 in Si or Ge), this method was 0.21 eV off on average, or 17% of the gap (101% at worst), and mostly too high, where guessing mid-gap is 24% off. Any that it didn't find in the gap (8) count as at its edge. That missed our pass mark, since it often mistook the change from one guest to another. As it's run here, 30 levels of 3d metals were 0.19 eV from measured ones on average, or 22% of their mean depth, and mostly too high. Any that it didn't find in the gap (1) count as at its edge. The tests of the method as it's run here weren't blind: the calculation, and our rules for which values count, were refined after results on those cases had been seen, though nothing was fitted to them. With earlier builds and no larger supercell, a blind test passed our mark on 28 levels of Ti to Cu, nearly all in tetrahedral semiconductors, whose depths were 0.18 eV from measured ones on average (21% of the mean depth), though both in gaps of over 3.5 eV were 0.8 eV too high. Formation energies were checked only for 8 interstitial 3d metals in Si, and were 0.43 eV (16%) from measured ones on average, and mostly too low.", "formation_energies": "They are VASP's, all lowered by 0.15 eV, which is our DFT code's difference from it on single points at a charge of 0, each with its own elements. That is because VASP's PAW files here are lighter. At a charge of +2 the shifted energy still lies about 0.15 eV above our DFT code's."}, "values": {"host_band_gap_in_HSE06_eV": 6.25, "stable_charges": [1, 0, -1, -2], "further_charges_may_be_stable": true, "transition_levels": [{"charges": "+1/0", "above_valence_band_eV": 1.75, "below_conduction_band_eV": 4.51}, {"charges": "0/-1", "above_valence_band_eV": 3.59, "below_conduction_band_eV": 2.66}, {"charges": "-1/-2", "above_valence_band_eV": 6.14, "below_conduction_band_eV": 0.11}], "formation_energy_with_fermi_level_at_valence_band_top_eV": {"+1": -1.34, "0": 0.4, "-1": 3.99, "-2": 10.13}, "formation_energy_with_fermi_level_in_mid_gap_eV": 0.4, "growth_for_these_energies": {"favours_the_defect": "most", "chemical_potentials_from_elements_at_0_K_eV": {"Co": -1.77, "Al": -6.84}, "in_equilibrium_with": ["O₂ gas at 1000 K and 1 bar", "solid Co₃O₄ from the Materials Project", "solid YCoO₃ from the Materials Project"]}, "unpaired_electrons": {"+1": 1, "0": 0, "-1": 3, "-2": 2}, "capture_of_a_carrier": {"charge_before": 1, "captures": "electron", "zero_phonon_line_eV": 4.51, "relaxation_energy_eV": 0.79, "mean_phonon_energy_meV": 77, "huang_rhys_factor": 10.3, "classical_barrier_to_nonradiative_capture_eV": 4.35, "emission_peak_if_radiative_eV": 3.72, "emission_width_at_300_K_eV": 0.61}}, "bader_charges": {"method": "Bader's partition of r²SCAN's density in our DFT code, on VASP's structures and spins, in units of e. They are usually much smaller than formal charges.", "by_the_cell's_charge": {"+2": {"guest": 1.83, "atom_that_it_replaces": 2.61, "nearest_neighbours": [{"element": "O", "count": 6, "mean_charge": -1.31, "in_the_perfect_crystal": -1.64}]}, "+1": {"guest": 1.74, "atom_that_it_replaces": 2.61, "nearest_neighbours": [{"element": "O", "count": 6, "mean_charge": -1.39, "in_the_perfect_crystal": -1.64}]}, "0": {"guest": 1.54, "atom_that_it_replaces": 2.61, "nearest_neighbours": [{"element": "O", "count": 6, "mean_charge": -1.46, "in_the_perfect_crystal": -1.64}]}, "−1": {"guest": 1.38, "atom_that_it_replaces": 2.61, "nearest_neighbours": [{"element": "O", "count": 6, "mean_charge": -1.55, "in_the_perfect_crystal": -1.64}]}, "−2": {"guest": 0.88, "atom_that_it_replaces": 2.61, "nearest_neighbours": [{"element": "O", "count": 6, "mean_charge": -1.57, "in_the_perfect_crystal": -1.64}]}}}, "second_code": {"method": "Our DFT code repeated the stable states in r²SCAN as single points on VASP's structures and spins, with its own PAW files and its own energies of the elements. It then searched each for a lower electronic state, with the spin free and the atoms held. The structures, the band edges, any change in a larger supercell and any hydrogen-like estimate are taken from the first calculation, so those aren't checked.", "levels_above_valence_band": {"(+1/0)": {"VASP_eV": 1.75, "dft_eV": 1.86, "difference_as_percent_of_the_gap": 1.8}, "(0/−1)": {"VASP_eV": 3.59, "dft_eV": 3.61, "difference_as_percent_of_the_gap": 0.3}, "(−1/−2)": {"VASP_eV": 6.14, "dft_eV": 6.14, "difference_as_percent_of_the_gap": 0.0}}, "formation_energy_from_the_elements_in_mid_gap": {"VASP_eV": 5.61, "dft_eV": 5.46, "difference_as_percent": -2.6}, "search_by_charge": {"+2": "It found no state more than 0.05 eV lower.", "+1": "It found no state more than 0.05 eV lower.", "0": "It found a state 0.05 eV below its first run, with no net spin.", "−1": "It found no state more than 0.05 eV lower.", "−2": "It found no state more than 0.05 eV lower."}}, "g0w0": {"method": "Our DFT code ran G₀W₀ from r²SCAN, without spin–orbit coupling, on the host's own cell, with a k-mesh of 2×2×2, and on the defect's closed shells, with the supercell's 80 sites and one k-point. A closed shell's quasiparticle gives the level with the atoms held, and our own code corrects that for the cell's size, taking its charge as a point. VASP's energy of the relaxation that follows is added where an electron leaves, and subtracted where one arrives. A level that takes several electrons at once is the mean of its steps. These levels weren't converged in the cell's size or checked against measurements, and a d or f level can depend strongly on the functional from which G₀W₀ starts.", "host's_gap_eV": 7.38, "levels": {"(+1/0)": {"r²SCAN's_level_as_percent_of_HSE06's_gap": 28, "G₀W₀'s_level_above_its_valence_band_eV": 2.12, "as_percent_of_its_gap": 29, "steps": [{"from_charge": 0, "to_charge": 1, "G₀W₀'s_level_with_the_atoms_held_eV": 1.44, "r²SCAN's_relaxation_energy_eV": 0.68}]}}}}, "HSE06": {"method": {"name": "HSE06 supercell at one k-point, with the atoms relaxed from where r²SCAN left them after a search in PBEsol, and also from where the other hybrid did, and corrected for its size, with r²SCAN's changes of energy in a larger supercell of 160 atoms", "program": "Our DFT code, after the semilocal runs in VASP 6.6.1, with our own scripts for the search, the relaxations and the size correction", "known_error": "As it's run here, against 45 measured levels of 3d metals on a site (19 in Si or Ge), this method was 0.18 eV off on average, or 16% of the gap (101% at worst), where guessing mid-gap is 24% off. Any that it didn't find in the gap (7) count as at its edge. That missed our pass mark, since it often mistook the change from one guest to another. As it's run here, 30 levels of 3d metals were 0.18 eV from measured ones on average, or 21% of their mean depth. Any that it didn't find in the gap (5) count as at its edge. The tests of the method as it's run here weren't blind: the calculation, and our rules for which values count, were refined after results on those cases had been seen, though nothing was fitted to them."}, "values": {"host_band_gap_eV": 6.28, "stable_charges": [1, 0, -1], "further_charges_may_be_stable": true, "transition_levels": [{"charges": "+1/0", "above_valence_band_eV": 1.33, "below_conduction_band_eV": 4.95}, {"charges": "0/-1", "above_valence_band_eV": 2.9, "below_conduction_band_eV": 3.38}], "capture_of_a_carrier": {"charge_before": 1, "captures": "electron", "zero_phonon_line_eV": 4.95, "relaxation_energy_eV": 0.85, "mean_phonon_energy_meV": 85, "huang_rhys_factor": 10.1, "classical_barrier_to_nonradiative_capture_eV": 4.91, "emission_peak_if_radiative_eV": 4.09, "emission_width_at_300_K_eV": 0.66}}}, "DD-RSH-CAM": {"method": {"name": "DD-RSH-CAM supercell at one k-point, with the atoms relaxed from where r²SCAN left them after a search in PBEsol, and also from where the other hybrid did, and corrected for its size, with r²SCAN's changes of energy in a larger supercell of 160 atoms", "program": "Our DFT code, after the semilocal runs in VASP 6.6.1, with our own scripts for the search, the relaxations and the size correction", "known_error": "As it's run here, against 42 measured levels of 3d metals on a site (19 in Si or Ge), this method was 0.23 eV off on average, or 19% of the gap (89% at worst), where guessing mid-gap is 24% off. Any that it didn't find in the gap (7) count as at its edge. That missed our pass mark, since it often mistook the change from one guest to another. It gave no value for 3 more. As it's run here, 27 levels of 3d metals were 0.44 eV from measured ones on average, or 51% of their mean depth. We count that as a miss. Any that it didn't find in the gap (7) count as at its edge. It gave no value for 3 more, which may be the harder ones. The tests of the method as it's run here weren't blind: the calculation, and our rules for which values count, were refined after results on those cases had been seen, though nothing was fitted to them."}, "values": {"host_band_gap_eV": 8.08, "stable_charges": null, "transition_levels": [{"charges": "0/-1", "above_valence_band_eV": null, "below_conduction_band_eV": null}]}}}, "agreement": "The functionals r²SCAN and HSE06 agree that this defect can turn positive (a donor level) or negative (an acceptor level), but not on its charges: in r²SCAN it is stable at a charge of +1, 0, −1 and −2; in HSE06 at +1, 0 and −1. A level counts here however deep it is, and needn't dope the crystal. Further charges may be stable in each. The defect has no settled list of charges in DD-RSH-CAM. Of the levels that can be compared, (0/−1) differs most: r²SCAN and HSE06 put it 57% and 46% of the way up their gaps, and differ by 11% of the gap. Levels that aren't settled in DD-RSH-CAM are left out of this comparison, and may differ more. These results aren't independent: the hybrids start from r²SCAN's structures and spins, or from each other's, and try no other charge, and r²SCAN takes HSE06's band edges. At a charge of +4 their spins differ, with a net moment of 0 μB in r²SCAN, 4 μB in HSE06 and 4 μB in DD-RSH-CAM. At a charge of +2 their spins differ, with a net moment of 2 μB in r²SCAN, 2 μB in HSE06 and 6 μB in DD-RSH-CAM. At a charge of +1 their spins differ, with a net moment of 1 μB in r²SCAN, 1 μB in HSE06 and 5 μB in DD-RSH-CAM. At a charge of 0 their spins differ, with a net moment of 0 μB in r²SCAN, 0 μB in HSE06 and 4 μB in DD-RSH-CAM.", "formation_energy_from_the_elements_in_mid_gap": {"about": "The guest comes from its element at 0 K, and any atom that it replaces returns to its own, so no compound limits their chemical potentials. The Fermi level is in the middle of HSE06's gap, and each method has its own lowest charge there. The elements have r²SCAN's structures and magnetic orders in each method, but for weak moments and moves worth under 0.05 eV, and any change that r²SCAN found in a larger supercell is added in each. Unless it's noted otherwise, the r²SCAN and rev-vdW-DF2 values are VASP's, shifted by our DFT code's difference from it on single points in r²SCAN. The HSE06 value comes from the same code and supercells as its levels, with no dispersion forces. The rev-vdW-DF2 value comes from single points in VASP on r²SCAN's structures and spins, at each charge within 0.5 eV of the lowest in r²SCAN. HSE06's and rev-vdW-DF2's formation energies haven't been checked against measurements. The charge in mid-gap is 0 in r²SCAN, −1 in HSE06, 0 in rev-vdW-DF2. HSE06's value rests on elemental Co, and a hybrid is poorly suited to a magnetic metal.", "r²SCAN": {"program": "VASP, shifted towards our DFT code", "charge": 0, "energy_eV": 5.46}, "HSE06": {"program": "our DFT code", "charge": -1, "energy_eV": 4.68, "by_charge_with_fermi_level_at_valence_band_top_eV": {"+1": 3.59, "0": 4.92, "−1": 7.82}}, "rev-vdW-DF2": {"program": "VASP, shifted towards our DFT code", "charge": 0, "energy_eV": 5.64}, "agreement": {"on_the_sign": "they agree", "spread_eV": 0.96, "spread_as_percent_of_the_mean_size": 18}}, "explaining_quantities": {"about": "These are for the first supercell, and the charges that came out stable, except those whose energy is only an estimate. Each functional relaxes from the last one's structure, and stops once it's predicted to gain under 8 meV more (16 in r²SCAN, after its first step), so distances may be a few hundredths of an Å off its own minimum, or still the last one's. One k-point can split bonds that should be equal, by as much as 6% for a soft centre in a narrow gap, and so a splitting of that size doesn't show a real distortion. A guest's move off its site may be false too. Orbitals are Kohn–Sham ones at the supercell's one k-point, which misses the band edges, and count from that functional's own valence-band top with no correction for the cell's charge, so they aren't transition levels. The nearest atoms needn't all be bonded.", "host_band_edges_on_r²SCAN's_structure_with_the_mean_potentials_aligned": {"r²SCAN": {"valence_band_top_eV": 0.0, "conduction_band_bottom_eV": 5.12}, "HSE06": {"valence_band_top_eV": -0.83, "conduction_band_bottom_eV": 5.42}}, "host_static_permittivity_in_r²SCAN_principal_values": [11.2, 11.2, 11.2], "r²SCAN": {"moments_and_shares": "within VASP's atomic spheres", "nearest_atoms_of_the_replaced_atom_Å": {"O": [1.92, 1.92, 1.92, 1.92, 1.92, 1.92]}, "by_charge": {"+2": {"is_settled": false, "nearest_atoms_Å": {"O": [1.87, 1.87, 1.88, 1.88, 1.88, 1.88]}, "guest_off_its_site_Å": 0.0, "largest_move_of_a_host_atom_Å": 0.08, "the_cell's_moment_μB": 2, "moment_on_the_guest_μB": 1.45, "highest_filled_orbital": {"eV": -0.16, "percent_on_the_guest": 1}, "lowest_empty_orbital": {"eV": 0.26, "percent_on_the_guest": 61}}, "+1": {"nearest_atoms_Å": {"O": [1.88, 1.88, 1.9, 1.9, 1.91, 1.91]}, "guest_off_its_site_Å": 0.0, "largest_move_of_a_host_atom_Å": 0.05, "the_cell's_moment_μB": 1, "moment_on_the_guest_μB": 0.95, "highest_filled_orbital": {"eV": 0.18, "percent_on_the_guest": 60}, "lowest_empty_orbital": {"eV": 1.17, "percent_on_the_guest": 80}}, "0": {"nearest_atoms_Å": {"O": [1.94, 1.94, 1.94, 1.94, 1.94, 1.94]}, "guest_off_its_site_Å": 0.0, "largest_move_of_a_host_atom_Å": 0.03, "the_cell's_moment_μB": 0, "highest_filled_orbital": {"eV": 1.17, "percent_on_the_guest": 79}, "lowest_empty_orbital": {"eV": 3.77, "percent_on_the_guest": 75}}, "-1": {"nearest_atoms_Å": {"O": [2.07, 2.07, 2.09, 2.09, 2.09, 2.09]}, "guest_off_its_site_Å": 0.0, "largest_move_of_a_host_atom_Å": 0.18, "the_cell's_moment_μB": 3, "moment_on_the_guest_μB": 2.69, "highest_filled_orbital": {"eV": 2.75, "percent_on_the_guest": 90}, "lowest_empty_orbital": {"eV": 4.56, "percent_on_the_guest": 93}}, "-2": {"nearest_atoms_Å": {"O": [2.17, 2.17, 2.17, 2.17, 2.18, 2.18]}, "guest_off_its_site_Å": 0.01, "largest_move_of_a_host_atom_Å": 0.27, "the_cell's_moment_μB": 2, "moment_on_the_guest_μB": 2.0, "highest_filled_orbital": {"eV": 4.97, "percent_on_the_guest": 89}, "lowest_empty_orbital": {"eV": 5.44, "percent_on_the_guest": 2}}}}, "HSE06": {"moments_and_shares": "Hirshfeld's and Voronoi's, in our DFT code", "nearest_atoms_of_the_replaced_atom_Å": {"O": [1.93, 1.93, 1.92, 1.93, 1.93, 1.93]}, "by_charge": {"+1": {"nearest_atoms_Å": {"O": [1.87, 1.87, 1.88, 1.88, 1.89, 1.89]}, "guest_off_its_site_Å": 0.0, "largest_move_of_a_host_atom_Å": 0.05, "the_cell's_moment_μB": 1, "moment_on_the_guest_μB": 1.06, "highest_filled_orbital": {"eV": -0.14, "percent_on_the_guest": 0}, "lowest_empty_orbital": {"eV": 3.1, "percent_on_the_guest": 80}}, "0": {"nearest_atoms_Å": {"O": [1.93, 1.93, 1.93, 1.93, 1.93, 1.93]}, "guest_off_its_site_Å": 0.0, "largest_move_of_a_host_atom_Å": 0.01, "the_cell's_moment_μB": 0, "highest_filled_orbital": {"eV": 0.3, "percent_on_the_guest": 49}, "lowest_empty_orbital": {"eV": 5.45, "percent_on_the_guest": 67}}, "-1": {"nearest_atoms_Å": {"O": [2.08, 2.08, 2.08, 2.08, 2.09, 2.09]}, "guest_off_its_site_Å": 0.0, "largest_move_of_a_host_atom_Å": 0.18, "the_cell's_moment_μB": 3, "moment_on_the_guest_μB": 2.69, "highest_filled_orbital": {"eV": 1.97, "percent_on_the_guest": 80}, "lowest_empty_orbital": {"eV": 6.58, "percent_on_the_guest": 0}}}}, "DD-RSH-CAM": {"moments_and_shares": "Hirshfeld's and Voronoi's, in our DFT code", "nearest_atoms_of_the_replaced_atom_Å": {"O": [1.92, 1.92, 1.92, 1.92, 1.92, 1.92]}, "by_charge": {"+4": {"is_settled": false, "nearest_atoms_Å": {"O": [1.83, 1.9, 1.96, 1.97, 2.01, 2.08]}, "guest_off_its_site_Å": 0.26, "largest_move_of_a_host_atom_Å": 0.97, "the_cell's_moment_μB": 4, "moment_on_the_guest_μB": 3.42, "highest_filled_orbital": {"eV": -0.21, "percent_on_the_guest": 0}, "lowest_empty_orbital": {"eV": 6.85, "percent_on_the_guest": 78}}, "0": {"is_settled": false, "nearest_atoms_Å": {"O": [1.97, 1.97, 1.99, 1.99, 1.99, 1.99]}, "guest_off_its_site_Å": 0.0, "largest_move_of_a_host_atom_Å": 0.07, "the_cell's_moment_μB": 4, "moment_on_the_guest_μB": 3.45, "highest_filled_orbital": {"eV": -0.01, "percent_on_the_guest": 5}, "lowest_empty_orbital": {"eV": 7.2, "percent_on_the_guest": 82}}, "-1": {"is_settled": false, "nearest_atoms_Å": {"O": [2.09, 2.09, 2.09, 2.09, 2.1, 2.1]}, "guest_off_its_site_Å": 0.0, "largest_move_of_a_host_atom_Å": 0.19, "the_cell's_moment_μB": 3, "moment_on_the_guest_μB": 2.78, "highest_filled_orbital": {"eV": 1.01, "percent_on_the_guest": 64}, "lowest_empty_orbital": {"eV": 8.39, "percent_on_the_guest": 0}}}}}, "structure": {"host": {"relaxed_in": "r²SCAN", "relaxed_by": "our DFT code", "cell": {"a": 12.01}, "sites": [["Y", "24c", 0.125, 0, 0.25], ["Al", "16a", 0, 0, 0], ["Al", "24d", 0.375, 0, 0.25], ["O", "96h", 0.0307, 0.0504, 0.649]], "starting_structure": "a measured one from the Crystallography Open Database"}, "defect_in_r²SCAN": {"supercell_vectors_Å": [[6.005, 6.005, -6.005], [6.005, 6.005, 6.005], [6.005, -6.005, -6.005]], "the_16_nearest_atoms_from_the_guest_by_charge_Å": {"+2, not settled": [["O", 0.37, -0.57, -1.75], ["O", -0.37, 0.57, 1.75], ["O", -1.75, 0.36, -0.58], ["O", 1.75, -0.36, 0.58], ["O", -0.57, -1.75, 0.36], ["O", 0.57, 1.75, -0.36], ["Al", -0.03, 3.01, -1.52], ["Al", 3.01, -1.52, -0.03], ["Al", -3.01, 1.52, 0.02], ["Al", 0.03, -3.01, 1.53], ["Al", 1.53, 0.03, -3.01], ["Al", -1.53, -0.03, 3.01], ["Y", -1.53, 0.0, -3.07], ["Y", 0.01, 3.07, 1.53], ["Y", 3.07, 1.53, 0.0], ["Y", -3.07, -1.53, 0.0]], "+1": [["O", 0.36, -0.58, -1.75], ["O", -0.36, 0.58, 1.75], ["O", -1.77, 0.36, -0.59], ["O", 1.77, -0.36, 0.59], ["O", -0.6, -1.78, 0.35], ["O", 0.6, 1.78, -0.35], ["Al", 1.52, 0.02, -3.0], ["Al", -1.52, -0.02, 3.0], ["Al", 3.0, -1.51, -0.02], ["Al", -3.0, 1.51, 0.02], ["Al", -0.02, 3.0, -1.51], ["Al", 0.02, -3.0, 1.51], ["Y", -1.52, 0.0, -3.04], ["Y", 3.04, 1.52, -0.01], ["Y", -3.04, -1.52, 0.01], ["Y", 1.52, 0.0, 3.04]], "0": [["O", -1.8, 0.37, -0.62], ["O", -0.62, -1.8, 0.37], ["O", 1.8, -0.37, 0.62], ["O", 0.37, -0.62, -1.8], ["O", -0.37, 0.63, 1.8], ["O", 0.62, 1.8, -0.37], ["Y", -3.0, -1.49, 0.0], ["Y", -1.5, 0.01, -3.0], ["Y", 0.01, -3.0, -1.51], ["Y", 1.51, 0.0, 3.0], ["Y", 3.0, 1.5, -0.01], ["Y", -0.01, 3.0, 1.5], ["Al", -1.51, 0.0, 3.0], ["Al", 0.01, -3.0, 1.51], ["Al", 3.0, -1.51, -0.01], ["Al", -3.0, 1.51, 0.01]], "-1": [["O", -1.91, 0.38, -0.71], ["O", 1.91, -0.38, 0.71], ["O", 0.38, -0.72, -1.92], ["O", -0.38, 0.72, 1.92], ["O", -0.72, -1.93, 0.38], ["O", 0.72, 1.93, -0.38], ["Y", 2.98, 1.49, 0.01], ["Y", -2.98, -1.49, -0.01], ["Y", 0.01, 2.98, 1.49], ["Y", -0.01, -2.98, -1.49], ["Y", -1.49, -0.01, -2.99], ["Y", 1.5, 0.01, 2.99], ["Al", 3.04, -1.51, 0.01], ["Al", -3.04, 1.51, -0.01], ["Al", 1.51, -0.01, -3.05], ["Al", -1.51, 0.01, 3.05]], "-2": [["O", -0.42, 0.76, 1.99], ["O", 1.99, -0.42, 0.76], ["O", 0.76, 1.99, -0.42], ["O", 0.41, -0.77, -1.99], ["O", -1.99, 0.41, -0.77], ["O", -0.77, -1.99, 0.41], ["Y", 1.46, 0.0, 2.93], ["Y", 2.93, 1.47, 0.0], ["Y", 0.0, 2.93, 1.47], ["Y", -1.47, -0.01, -2.94], ["Y", -0.01, -2.94, -1.48], ["Y", -2.94, -1.48, -0.01], ["Al", -1.52, 0.01, 3.07], ["Al", 3.07, -1.52, 0.0], ["Al", 0.01, 3.07, -1.53], ["Al", -0.02, -3.08, 1.51]]}}}, "notes": {"on all the methods": ["Charges from +4 to −2 were calculated, in a supercell of 80 atoms whose images lie 10.4 Å apart. There, at one mean-value k-point, away from Γ, VASP relaxed 101 defect structures with PBEsol, and then, with r²SCAN, the best at each charge that the defect held. A relaxation stops, often at its first step in the second functional, once it is predicted to gain under 4 meV more in the first or 8 meV in the second (16 after its first step), and that gain is counted. One that runs out of steps may have up to 50 meV left. The size correction (after Kumagai and Oba) uses a static permittivity of 11.2. Of the structures in PBEsol, 20 began from random distortions on the reported site, at charges of +2, +1, 0, −1 and −2. Where PBEsol left other forms near the best there, the lowest few were relaxed in r²SCAN too. That stage found no clearly lower state that is counted. Since the first supercell's size can decide between close structures, one more of them, at a charge of −2, was relaxed in r²SCAN in a larger one too. No clearly lower state came of that. Each of two sites of Al had its own search through the charges. The numbers here are for the site Al1, on which the defect costs least in r²SCAN, to within 0.1 eV, in mid-gap.", "The levels on the other site are only for information, and are from r²SCAN's energies in the first supercell, counted from HSE06's valence-band top. On Al2 it costs 0.07 eV more in mid-gap, and has (+2/+1) at 0.50 eV; (+1/0) at 1.90 eV; (0/−1) at 3.28 eV; (−1/−2) at 5.98 eV.", "An electron that might trap itself beside it wasn't sought.", "Only the nearest neighbours are listed, so longer bonds may be left out.", "An element's sites are numbered in the order in which the structure lists them.", "Every value leaves out spin–orbit coupling, which in r²SCAN hardly changes the host's gap.", "The host was relaxed with its symmetry kept. On a coarser k-mesh that both codes took, VASP's gap with the supercell's PAW files differs from our DFT code's in HSE06 by +0.012 eV (+0.2%).", "DD-RSH-CAM's share of exact exchange comes from the electronic permittivity in r²SCAN, and wasn't made self-consistent. Fitted to the screening in the random-phase approximation on r²SCAN's bands, its inverse range is 1.45 Å⁻¹.", "The search can still miss a lower structure. In 91 settled defects of a random sample, twelve further random starting structures at each charge that they held lowered the least energy at some Fermi level by over 0.1 eV in 11, in r²SCAN's first supercell. The median of those falls was 0.4 eV (17% of the gap), and the largest 1.9 eV. Counting unstable charges too, 27 of 424 states fell by over 0.1 eV. This record's values include no such further random structures.", "To scale any error here, 0.1 eV is 1.6% of this crystal's gap in HSE06. The tests and other runs of ours that the methods' notes cite mostly used earlier builds of the programs."], "on r²SCAN": ["At a charge of 0, r²SCAN in our DFT code has a state with no net spin that lies 0.05 eV lower on the same structure. It isn't known whether that state is the defect's own or has some of its charge in a band.", "Aligned by the mean electrostatic potential, HSE06's valence-band top lies 0.83 eV below r²SCAN's, and its conduction-band bottom 0.31 eV above r²SCAN's, whose gap is 5.12 eV with the supercell's settings. Unless it is said below, a deep level stays put while those edges move, so its depth changes by that edge's shift.", "With r²SCAN, VASP also relaxed the states that are stable or nearly so in a larger supercell, of 160 atoms whose images lie 12.0 Å apart, and corrected them likewise. That changed their energies by 0.00 eV at +2, 0.00 eV at +1, 0.00 eV at 0, −0.04 eV at −1 and −0.06 eV at −2. The results include those changes, while the structures and the relaxation that follows a capture are the first cell's. Any other charge takes the change of the nearest one that was repeated. Counting from the valence-band top, the first cell alone gave (+2/+1) at 0.56 eV; (+1/0) at 1.75 eV; (0/−1) at 3.63 eV; (−1/−2) at 6.16 eV. Not all of that is settled.", "At a charge of 0, it has 6 O at 1.94 Å, where Al had 6 O at 1.92 Å. At a charge of −1, with three unpaired electrons and 91% of the atoms' spin on one Co, it has 6 O at 2.08 Å, where Al had 6 O at 1.92 Å. At a charge of +1, with one unpaired electron and 87% of the atoms' spin on one Co, it has 6 O at 1.88 to 1.91 Å, where Al had 6 O at 1.92 Å. At a charge of +2, with two unpaired electrons and 75% of the atoms' spin on one Co, it has 6 O at 1.88 Å, where Al had 6 O at 1.92 Å. At a charge of −2, with two unpaired electrons and 93% of the atoms' spin on one Co, it has 6 O at 2.17 Å, where Al had 6 O at 1.92 Å.", "At a charge of +1 the defect can capture an electron from the conduction-band bottom, which frees 4.51 eV. The atoms then move, by 1.2 amu^½ Å in mass-weighted distance, and give 0.79 eV to phonons, so the emission peaks at 3.72 eV. Of that relaxation, 0.41 eV is the correction for the cell's size, mostly for the ions' polarisation beyond it. The motion and its forces are only those within the cell. By the forces that set off that motion, the phonons' mean energy is 77 meV, and so the Huang–Rhys factor is 10. That makes the band 0.58 eV wide at half its height in the cold, and 0.61 eV at 300 K. The two states' parabolas cross 4.4 eV up, which is the classical barrier to capture without light. Any error in HSE06's gap passes into these energies. Stiff modes rule the phonons' mean energy, so the Huang–Rhys factor is a lower bound. This isn't the light of a transition within Co's own d or f shells, which wasn't calculated. The electron is taken from its band's edge, though by this method it first traps itself in this crystal, by perhaps 0.25 eV, which would lower the zero-phonon line by as much. In our tests of an earlier version of this method in GaN, emission peaks were 0.15 to 0.9 eV too low, or 4 to 26% of its gap.", "Where Co has a partly filled d or f shell, its levels are less sure, since r²SCAN misplaces such a shell. That near the conduction-band bottom, and at so high a charge, (−1/−2) may not lie in the gap at all, given the error of the correction for the cell's size.", "At a charge of +2, but for the move of the valence-band top to HSE06's, holes are bound hardly more deeply than in the perfect crystal, if at all, and may lie on the host. So that charge isn't counted. Whether a charge more positive than +1 is stable isn't known, since that turns on an energy that this method can't give.", "These numbers aren't settled, and are only for information. With the Fermi level at the valence-band top, the formation energy came out at −1.90 eV at a charge of +2. Counted from the valence-band top, the runs put the level (+2/+1) at 0.56 eV.", "No formation energy is given at a charge of +4, where the spin that lay lowest in PBEsol had some of its charge in a band, so that the one that was kept may be an excited state.", "O₂ is taken as no richer than at 1000 K and 1 bar, and all else is at 0 K. With the Fermi level less than 1.34 eV above the valence-band top, or less than 2.26 eV below the conduction-band bottom, its energy is below zero, so it would form until it had pushed the Fermi level back.", "The level (−1/−2) lies inside r²SCAN's own conduction band, and would leave the gap if it moved with that edge to HSE06's. By this method, the last electron at a charge of −2 is bound hardly more deeply, if at all, than one that traps itself in the perfect crystal, which gains perhaps 0.25 eV with its self-interaction avoided. So it may belong or pass to the host, and that charge may not be stable. HSE06 often makes so wide a gap too narrow, by a few tenths of an eV or, in the widest, by over 2 eV, so levels may lie further from one edge or both than is given, and one just inside the true gap may be missed. The edges' error also passes into the formation energies of charged states, and of those with a shallow or localised carrier.", "The chemical potentials rest on energies at 0 K in r²SCAN, by our DFT code, of the elements, the host and any competing phases, each relaxed within its symmetry and searched for lower magnetic states in small cells. Those phases were picked from lists of known and predicted crystals by earlier calculations and learned potentials' estimates, so one may have been missed. Unmeasured cells that seem to be only the host with a little of the guest weren't counted."], "on HSE06": ["Our DFT code then relaxed the perfect cell and twelve of the defect's structures in HSE06, on the same lattice. The perfect cell's atoms moved by up to 0.01 Å, which gained 0.02 eV, and the defect's structures were given the same moves beforehand. The valence-band top and the gap of 6.28 eV are HSE06's by our DFT code for the crystal's own cell, whose atoms were relaxed likewise, but on a k-mesh and with its symmetry kept. That widened the gap by 0.03 eV.", "The study in r²SCAN has these doubts. At a charge of +2, but for the move of the valence-band top to HSE06's, holes are bound hardly more deeply than in the perfect crystal, if at all, and may lie on the host. So that charge isn't counted. Whether a charge more positive than +1 is stable isn't known, since that turns on an energy that this method can't give. The hybrid started only from its structures and what those became in the other hybrid, so a level beside a charge of +2 isn't settled here either.", "At each structure's end our DFT code searched for a lower electronic state, with the net spin free. The atoms were held in that search, so it can miss a state that is lower only once they have moved. For the states that count it found none more than 0.03 eV lower.", "At a charge of +4 the defect was also relaxed from the structure and spin that it has in DD-RSH-CAM, which gave no clearly lower state that it holds tightly. At a charge of +2 the defect was also relaxed from the structure and spin that it has in DD-RSH-CAM, which gave no clearly lower state that it holds tightly. At a charge of +1 the defect was also relaxed from the structure and spin that it has in DD-RSH-CAM, which gave no clearly lower state that it holds tightly. At a charge of 0 the defect was also relaxed from the structure and spin that it has in DD-RSH-CAM, which gave no clearly lower state that it holds tightly.", "With r²SCAN, VASP also relaxed the states that are stable or nearly so in a larger supercell, of 160 atoms whose images lie 12.0 Å apart, and corrected them likewise. That changed their energies by 0.00 eV at +2, 0.00 eV at +1, 0.00 eV at 0, −0.04 eV at −1 and −0.06 eV at −2. HSE06 wasn't run in that cell, and its energies at those charges are given the same changes. Any other charge takes the change of the nearest one that was repeated.", "As the Fermi level rises through the gap, the defect's charge goes from +1 to 0, then −1. (+1/0) lies 1.33 eV above the valence-band top and 4.95 eV below the conduction-band bottom. (0/−1) lies 2.90 eV above the valence-band top and 3.38 eV below the conduction-band bottom.", "Counting from the valence-band top, the study from r²SCAN's energies, in HSE06's gap of 6.25 eV on r²SCAN's structure, has (+2/+1) at 0.56 eV; (+1/0) at 1.75 eV; (0/−1) at 3.59 eV; (−1/−2) at 6.14 eV. Not all of that study's levels are settled.", "At a charge of 0, it has 6 O at 1.93 Å, where Al had 6 O at 1.93 Å. At a charge of +1, with one unpaired electron and 93% of the atoms' spin on one Co, it has 6 O at 1.88 Å, where Al had 6 O at 1.93 Å. At a charge of −1, with three unpaired electrons and 90% of the atoms' spin on one Co, it has 6 O at 2.08 Å, where Al had 6 O at 1.93 Å.", "The defect's own relaxation in HSE06 gained 0.61 eV at +4, 0.04 eV at +2, 0.03 eV at +1, 0.02 eV at 0, 0.01 eV at −1 and 0.01 eV at −2.", "At a charge of +1 the defect can capture an electron from the conduction-band bottom, which frees 4.95 eV. The atoms then move, by 1.3 amu^½ Å in mass-weighted distance, and give 0.85 eV to phonons, so the emission peaks at 4.09 eV. Of that relaxation, 0.42 eV is the correction for the cell's size, mostly for the ions' polarisation beyond it. The motion and its forces are only those within the cell. By the forces that set off that motion, the phonons' mean energy is 85 meV, and so the Huang–Rhys factor is 10. That makes the band 0.63 eV wide at half its height in the cold, and 0.66 eV at 300 K. The two states' parabolas cross 4.9 eV up, which is the classical barrier to capture without light. Any error in HSE06's gap passes into these energies. Stiff modes rule the phonons' mean energy, so the Huang–Rhys factor is a lower bound. This isn't the light of a transition within Co's own d or f shells, which wasn't calculated. This hybrid's light, as it's calculated here, wasn't checked against measurement.", "Where Co has a partly filled d or f shell, its levels are less sure, since its starting structures and spins come from semilocal functionals, and a hybrid too can misplace such a shell.", "HSE06 often makes so wide a gap too narrow, by a few tenths of an eV or, in the widest, by over 2 eV, so levels may lie further from one edge or both than is given, and one just inside the true gap may be missed."], "on DD-RSH-CAM": ["Our DFT code then relaxed the perfect cell and eleven of the defect's structures in DD-RSH-CAM, on the same lattice. The perfect cell's atoms moved by up to 0.02 Å, which gained 0.08 eV, and the defect's structures were given the same moves beforehand. The valence-band top and the gap of 8.08 eV are DD-RSH-CAM's by our DFT code for the crystal's own cell, whose atoms were relaxed likewise, but on a k-mesh and with its symmetry kept. That widened the gap by 0.01 eV. DD-RSH-CAM's share of exact exchange falls from 100% at short range to 29% at long range, which is the inverse of the crystal's electronic permittivity, and is half way between at 0.3 Å.", "The study in r²SCAN has these doubts. At a charge of +2, but for the move of the valence-band top to HSE06's, holes are bound hardly more deeply than in the perfect crystal, if at all, and may lie on the host. So that charge isn't counted. Whether a charge more positive than +1 is stable isn't known, since that turns on an energy that this method can't give. The hybrid started only from its structures and what those became in the other hybrid, so a level beside a charge of +2 isn't settled here either.", "At a charge of +4, some of the holes are in a bond between the host's own O atoms. In DD-RSH-CAM the lowest such bond that we found in the perfect crystal, calculated likewise, has its own level (+2/0) 1.56 eV above the valence-band top. The defect's state in DD-RSH-CAM lies 1.35 eV higher than it would with such holes in such bonds far away (by that bond's energy in the first supercell), so they are taken as the host's, and that method counts no charge from +4 up. Whether a charge more positive than 0 is stable isn't known.", "At each structure's end our DFT code searched for a lower electronic state, with the net spin free. The atoms were held in that search, so it can miss a state that is lower only once they have moved. At a charge of +4 the state that counts is that search's, with four unpaired electrons, and lies 1.63 eV below the state with no net spin from which the search began, which is part of its gain on relaxing. At a charge of +2 the state that counts is that search's, with six unpaired electrons, and lies 0.10 eV below the state with two unpaired electrons from which the search began, which is part of its gain on relaxing. At a charge of +1 the state that counts is that search's, with five unpaired electrons, and lies 0.51 eV below the state with one unpaired electron from which the search began, which is part of its gain on relaxing. At a charge of 0 the state that counts is that search's, with four unpaired electrons, and lies 1.34 eV below the state with no net spin from which the search began, which is part of its gain on relaxing.", "At a charge of +2 the defect was also relaxed from the structure and spin that it has in HSE06, which gave no clearly lower state that it holds tightly. At a charge of +1 the defect was also relaxed from the structure and spin that it has in HSE06, which gave no clearly lower state that it holds tightly. At a charge of 0 the defect was also relaxed from the structure and spin that it has in HSE06, which gave no clearly lower state that it holds tightly.", "With r²SCAN, VASP also relaxed the states that are stable or nearly so in a larger supercell, of 160 atoms whose images lie 12.0 Å apart, and corrected them likewise. That changed their energies by 0.00 eV at +2, 0.00 eV at +1, 0.00 eV at 0, −0.04 eV at −1 and −0.06 eV at −2. DD-RSH-CAM wasn't run in that cell, and its energies at those charges are given the same changes. Any other charge takes the change of the nearest one that was repeated.", "As the Fermi level rises through the gap, the defect's charge seems to go from +4 to 0, then −1. (+4/0) isn't settled: at a charge of +3, a further electron may well be held like the one before it, but this method can't show by how much. Whatever that state's energy, the charges +4 and +2 cross 1.29 eV above the valence-band top and 6.79 eV below the conduction-band bottom. The charge of 0 may not be stable at all, since the state at a charge of +3 may lie lower. (0/−1) isn't settled, and came out 4.05 eV above the valence-band top and 4.02 eV below the conduction-band bottom.", "Counting from the valence-band top, the study from r²SCAN's energies, in HSE06's gap of 6.3 eV, has (+2/+1) at 0.56 eV; (+1/0) at 1.75 eV; (0/−1) at 3.59 eV; (−1/−2) at 6.14 eV. That puts (+2/+1) 5.70 eV, (+1/0) 4.51 eV, (0/−1) 2.66 eV and (−1/−2) 0.11 eV below HSE06's conduction-band bottom. Not all of that study's levels are settled.", "At a charge of 0, with four unpaired electrons and 86% of the atoms' spin on one Co, it has 6 O at 1.98 Å, where Al had 6 O at 1.92 Å. At a charge of −1, with three unpaired electrons and 93% of the atoms' spin on one Co, it has 6 O at 2.09 Å, where Al had 6 O at 1.92 Å. At a charge of +4, with four unpaired electrons and 85% of the atoms' spin on one Co, it has 6 O at 1.83 to 2.08 Å, where Al had 6 O at 1.92 Å, and lies 0.3 Å off the site, and 2 O atoms have moved 0.9 to 1.0 Å off their sites, and two O have formed a bond of 1.43 Å.", "The defect's own relaxation in DD-RSH-CAM gained 5.21 eV at +4, 1.16 eV at +2, 0.53 eV at +1, 1.36 eV at 0, 0.01 eV at −1 and 0.04 eV at −2.", "The following capture's numbers are only for information, and aren't settled, since its level isn't. At a charge of −1 the defect can capture a hole from the valence-band top, which frees 4.05 eV. The atoms then move, by 1.6 amu^½ Å in mass-weighted distance, and give 1.32 eV to phonons, so the emission peaks at 2.73 eV. Of that relaxation, 0.45 eV is the correction for the cell's size, mostly for the ions' polarisation beyond it. The motion and its forces are only those within the cell. By the forces that set off that motion, the phonons' mean energy is 75 meV, and so the Huang–Rhys factor is 18. That makes the band 0.74 eV wide at half its height in the cold, and 0.78 eV at 300 K. The two states' parabolas cross 1.4 eV up, which is the classical barrier to capture without light. Any error in DD-RSH-CAM's gap passes into these energies.", "Where Co has a partly filled d or f shell, its levels are less sure, since its starting structures and spins come from semilocal functionals, and a hybrid too can misplace such a shell.", "These further numbers aren't settled. By DD-RSH-CAM's own states, at +4, +2, +1, 0, −1 and −2, (+4/0) lies 1.25 eV above the valence-band top.", "In our tests on oxides of Zn, Cd or main-group metals, DD-RSH-CAM's gap was usually wider than the measured one, in nine of them by 0.7 eV on average. So this gap may be too wide, and levels may lie nearer one edge or both than is given.", "No charge more positive than +4 was calculated, though it may reach one, so a level may be missing, and the formation energy too high."]}, "run_times": ["HSE06 single point, with a search for lower states, in our DFT code, 2 runs (80 atoms): 205 to 363 s each on 8 vCPUs (AMD EPYC, Intel Xeon).", "HSE06 relaxation, with a search for lower states, in our DFT code, 14 runs (80 atoms): 130 to 11,074 s each on 8 vCPUs (AMD EPYC, Intel Xeon).", "HSE06 band edges of the host in our DFT code (80 atoms): 66 s on 16 vCPUs (AMD EPYC).", "HSE06 relaxation of the host's own cell in our DFT code (80 atoms): 94 s on 8 vCPUs (AMD EPYC).", "HSE06 band edges of the host in our DFT code (80 atoms): 434 s on 8 vCPUs (Intel Xeon).", "DD-RSH-CAM single point, with a search for lower states, in our DFT code, 2 runs (80 atoms): 325 to 3,151 s each on 8 vCPUs (AMD EPYC).", "DD-RSH-CAM relaxation, with a search for lower states, in our DFT code, 13 runs (80 atoms): 237 to 25,282 s each on 8 vCPUs (AMD EPYC, Intel Xeon).", "DD-RSH-CAM band edges of the host in our DFT code (80 atoms): 80 s on 16 vCPUs (AMD EPYC).", "DD-RSH-CAM relaxation of the host's own cell in our DFT code (80 atoms): 570 s on 8 vCPUs (Intel Xeon).", "DD-RSH-CAM band edges of the host in our DFT code (80 atoms): 540 s on 8 vCPUs (Intel Xeon).", "HSE06 single point of a reference in our DFT code, 2 runs (1 to 2 atoms): 11 to 372 s each on 8 vCPUs (AMD EPYC).", "r²SCAN single point, with a search for lower states, in our DFT code, 6 runs (80 atoms): 51 to 531 s each on 8 vCPUs (Intel Xeon).", "r²SCAN single point of a reference in our DFT code, 2 runs (1 to 2 atoms): 3 to 17 s each on 8 vCPUs (AMD EPYC).", "G₀W₀ of the host in our DFT code (80 atoms): 156 s on 16 vCPUs (Intel Xeon).", "G₀W₀ of a doped supercell in our DFT code (80 atoms): 65 s on 16 vCPUs (AMD EPYC)."]}